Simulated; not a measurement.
{"series": "Ions by the loss of Cl from TaClₙ(OMe), in the gas", "what_changes": "the number of Cl ligands, n", "about": "These values are gathered from the members' own records, and the series may have further members that aren't given here. A pair of members is compared in the methods that have both. The methods disagree on it if two put it in opposite orders, each by more than any stated margin, and it's otherwise too close to tell if one is within that margin. Signs are counted likewise. A percentage is null where the mean size is within the margin. Agreement between methods doesn't show that they're right.", "quantities": [{"quantity": "the threshold at 0 K of dissociative attachment, with the electron on what is lost, in eV", "methods_and_checks": ["A threshold is the least energy that an electron has to bring for the parts at rest, with no barrier or resonance calculated, and a negative one means that the step gives out energy. Single points in PySCF, in a triple-zeta basis with diffuse functions (quadruple zeta for CCSD(T)), on ωB97X-D3(BJ) structures, with a shared spin–orbit shift and, unless the value is vertical, zero-point energy. A member may never have been made. Each ion has the lowest form that any start reached. Other isomers weren't searched for, and may lie lower. Thresholds of attachment aren't checked against measurements."], "members": [{"member": "e⁻ + TaCl(OMe) → Ta(OMe) + Cl⁻", "note": "The methods disagree on the spin of TaCl(OMe): the quartet is lower in PBE0-D3(BJ) and r²SCAN-D4, by up to 0.14 eV. The relaxed TaCl(OMe) is taken as the doublet in every method. In ωB97M-V, TaCl(OMe) is a mixture of spins (⟨S²⟩ is 0.96, against 0.75 for a pure doublet), and no energy is corrected for that. Its own record has more doubts.", "ωB97M-V": 1.83, "PBE0-D3(BJ)": 1.9, "r²SCAN-D4": 2.14, "B2GP-PLYP-D3(BJ)": 1.97, "CCSD(T)": 1.78}, {"member": "e⁻ + TaCl2(OMe) → TaCl(OMe) + Cl⁻", "note": "The methods disagree on the spin of TaCl(OMe): the quartet is lower in PBE0-D3(BJ) and r²SCAN-D4, by up to 0.14 eV. The relaxed TaCl(OMe) is taken as the doublet in every method. In ωB97M-V, TaCl2(OMe) is a mixture of spins (⟨S²⟩ is 0.26, against 0.00 for a pure singlet), and no energy is corrected for that. Its own record has more doubts.", "ωB97M-V": 1.11, "PBE0-D3(BJ)": 1.23, "r²SCAN-D4": 1.24, "B2GP-PLYP-D3(BJ)": 1.25, "CCSD(T)": 1.16}, {"member": "e⁻ + TaCl3(OMe) → TaCl2(OMe) + Cl⁻", "note": "In ωB97M-V, TaCl2(OMe) is a mixture of spins (⟨S²⟩ is 0.26, against 0.00 for a pure singlet), and no energy is corrected for that.", "ωB97M-V": 0.63, "PBE0-D3(BJ)": 0.83, "r²SCAN-D4": 0.84, "B2GP-PLYP-D3(BJ)": 0.81, "CCSD(T)": 0.65}, {"member": "e⁻ + TaCl4(OMe) → TaCl3(OMe) + Cl⁻", "ωB97M-V": 0.23, "PBE0-D3(BJ)": 0.39, "r²SCAN-D4": 0.46, "B2GP-PLYP-D3(BJ)": 0.51, "CCSD(T)": 0.39}], "agreement": {"margin": 0.05, "all methods": {"on_each_member's_sign": {"agree": 4, "disagree": 0}, "on_each_pair's_order": {"agree": 6, "disagree": 0}}, "PBE0-D3(BJ) against ωB97M-V": {"on_each_member's_sign": {"agree": 4, "disagree": 0}, "on_each_pair's_order": {"agree": 6, "disagree": 0}, "mean_difference": 0.137, "mean_absolute_difference_as_percent_of_the_mean_size": 14.5, "mean_absolute_difference_in_changes_between_members_as_percent_of_their_mean_size": 8.1}, "r²SCAN-D4 against ωB97M-V": {"on_each_member's_sign": {"agree": 4, "disagree": 0}, "on_each_pair's_order": {"agree": 6, "disagree": 0}, "mean_difference": 0.22, "mean_absolute_difference_as_percent_of_the_mean_size": 23.2, "mean_absolute_difference_in_changes_between_members_as_percent_of_their_mean_size": 10.6}, "B2GP-PLYP-D3(BJ) against ωB97M-V": {"on_each_member's_sign": {"agree": 4, "disagree": 0}, "on_each_pair's_order": {"agree": 6, "disagree": 0}, "mean_difference": 0.185, "mean_absolute_difference_as_percent_of_the_mean_size": 19.5, "mean_absolute_difference_in_changes_between_members_as_percent_of_their_mean_size": 8.7}, "CCSD(T) against ωB97M-V": {"on_each_member's_sign": {"agree": 4, "disagree": 0}, "on_each_pair's_order": {"agree": 6, "disagree": 0}, "mean_difference": 0.045, "mean_absolute_difference_as_percent_of_the_mean_size": 7.4, "mean_absolute_difference_in_changes_between_members_as_percent_of_their_mean_size": 12.5}}}, {"quantity": "the threshold at 0 K of dissociative ionisation, in eV", "methods_and_checks": ["A threshold is the least energy that an electron has to bring for the parts at rest, with no barrier or resonance calculated, and a negative one means that the step gives out energy. Single points in PySCF, in a triple-zeta basis with diffuse functions (quadruple zeta for CCSD(T)), on ωB97X-D3(BJ) structures, with a shared spin–orbit shift and, unless the value is vertical, zero-point energy. A member may never have been made. Each ion has the lowest form that any start reached. Other isomers weren't searched for, and may lie lower. The check that follows covers only the members that are marked as within it. On 16 measured thresholds of dissociative ionisation (of halomethanes, three hydrides and three carbonyls), ωB97M-V is off by a mean of 0.25 eV (2.1%), which passes the limit of 3% that was set beforehand, as do its trends."], "members": [{"member": "e⁻ + TaCl(OMe) → Ta(OMe)⁺ + Cl + 2 e⁻", "note": "The methods disagree on the spin of TaCl(OMe): the quartet is lower in PBE0-D3(BJ) and r²SCAN-D4, by up to 0.14 eV. The relaxed TaCl(OMe) is taken as the doublet in every method. In ωB97M-V, TaCl(OMe) is a mixture of spins (⟨S²⟩ is 0.96, against 0.75 for a pure doublet), and no energy is corrected for that. Its own record has more doubts.", "ωB97M-V": 12.07, "PBE0-D3(BJ)": 11.76, "r²SCAN-D4": 11.93, "B2GP-PLYP-D3(BJ)": 11.92, "CCSD(T)": 11.94}, {"member": "e⁻ + TaCl2(OMe) → TaCl(OMe)⁺ + Cl + 2 e⁻", "note": "In ωB97M-V, TaCl2(OMe) is a mixture of spins (⟨S²⟩ is 0.26, against 0.00 for a pure singlet), and no energy is corrected for that.", "ωB97M-V": 12.01, "PBE0-D3(BJ)": 11.82, "r²SCAN-D4": 11.89, "B2GP-PLYP-D3(BJ)": 11.88, "CCSD(T)": 11.96}, {"member": "e⁻ + TaCl3(OMe) → TaCl2(OMe)⁺ + Cl + 2 e⁻", "ωB97M-V": 11.19, "PBE0-D3(BJ)": 11.16, "r²SCAN-D4": 11.18, "B2GP-PLYP-D3(BJ)": 11.1, "CCSD(T)": 11.08}, {"member": "e⁻ + TaCl4(OMe) → TaCl3(OMe)⁺ + Cl + 2 e⁻", "ωB97M-V": 10.32, "PBE0-D3(BJ)": 10.3, "r²SCAN-D4": 10.35, "B2GP-PLYP-D3(BJ)": 10.29, "CCSD(T)": 10.3}], "agreement": {"margin": 0.05, "all methods": {"on_each_member's_sign": {"agree": 4, "disagree": 0}, "on_each_pair's_order": {"agree": 5, "disagree": 1}}, "PBE0-D3(BJ) against ωB97M-V": {"on_each_member's_sign": {"agree": 4, "disagree": 0}, "on_each_pair's_order": {"agree": 5, "disagree": 1}, "mean_difference": -0.137, "mean_absolute_difference_as_percent_of_the_mean_size": 1.2, "mean_absolute_difference_in_changes_between_members_as_percent_of_their_mean_size": 17.0}, "r²SCAN-D4 against ωB97M-V": {"on_each_member's_sign": {"agree": 4, "disagree": 0}, "on_each_pair's_order": {"agree": 5, "disagree": 0, "too_close_to_tell": 1}, "mean_difference": -0.06, "mean_absolute_difference_as_percent_of_the_mean_size": 0.7, "mean_absolute_difference_in_changes_between_members_as_percent_of_their_mean_size": 10.2}, "B2GP-PLYP-D3(BJ) against ωB97M-V": {"on_each_member's_sign": {"agree": 4, "disagree": 0}, "on_each_pair's_order": {"agree": 5, "disagree": 0, "too_close_to_tell": 1}, "mean_difference": -0.1, "mean_absolute_difference_as_percent_of_the_mean_size": 0.9, "mean_absolute_difference_in_changes_between_members_as_percent_of_their_mean_size": 6.6}, "CCSD(T) against ωB97M-V": {"on_each_member's_sign": {"agree": 4, "disagree": 0}, "on_each_pair's_order": {"agree": 5, "disagree": 0, "too_close_to_tell": 1}, "mean_difference": -0.0775, "mean_absolute_difference_as_percent_of_the_mean_size": 0.7, "mean_absolute_difference_in_changes_between_members_as_percent_of_their_mean_size": 6.4}}}, {"quantity": "the threshold at 0 K of dissociative attachment, with the electron on what remains, in eV", "methods_and_checks": ["A threshold is the least energy that an electron has to bring for the parts at rest, with no barrier or resonance calculated, and a negative one means that the step gives out energy. Single points in PySCF, in a triple-zeta basis with diffuse functions (quadruple zeta for CCSD(T)), on ωB97X-D3(BJ) structures, with a shared spin–orbit shift and, unless the value is vertical, zero-point energy. A member may never have been made. Each ion has the lowest form that any start reached. Other isomers weren't searched for, and may lie lower. Thresholds of attachment aren't checked against measurements."], "members": [{"member": "e⁻ + TaCl(OMe) → Ta(OMe)⁻ + Cl", "note": "The methods disagree on the spin of TaCl(OMe): the quartet is lower in PBE0-D3(BJ) and r²SCAN-D4, by up to 0.14 eV. The relaxed TaCl(OMe) is taken as the doublet in every method. In ωB97M-V, TaCl(OMe) is a mixture of spins (⟨S²⟩ is 0.96, against 0.75 for a pure doublet), and no energy is corrected for that.", "ωB97M-V": 5.13, "PBE0-D3(BJ)": 5.0, "r²SCAN-D4": 5.17, "B2GP-PLYP-D3(BJ)": 5.22, "CCSD(T)": 4.98}, {"member": "e⁻ + TaCl2(OMe) → TaCl(OMe)⁻ + Cl", "note": "The methods disagree on the spin of TaCl(OMe)⁻: the singlet is lower in r²SCAN-D4, by up to 0.09 eV. The relaxed TaCl(OMe)⁻ is taken as the triplet in every method. In ωB97M-V, TaCl2(OMe) is a mixture of spins (⟨S²⟩ is 0.26, against 0.00 for a pure singlet), and no energy is corrected for that.", "ωB97M-V": 3.86, "PBE0-D3(BJ)": 3.92, "r²SCAN-D4": 4.19, "B2GP-PLYP-D3(BJ)": 3.9, "CCSD(T)": 3.76}, {"member": "e⁻ + TaCl3(OMe) → TaCl2(OMe)⁻ + Cl", "ωB97M-V": 3.46, "PBE0-D3(BJ)": 3.6}, {"member": "e⁻ + TaCl4(OMe) → TaCl3(OMe)⁻ + Cl", "note": "In ωB97M-V, TaCl3(OMe)⁻ is a mixture of spins (⟨S²⟩ is 0.17, against 0.00 for a pure singlet), and no energy is corrected for that.", "ωB97M-V": 2.18, "PBE0-D3(BJ)": 2.49, "r²SCAN-D4": 2.61, "B2GP-PLYP-D3(BJ)": 2.53, "CCSD(T)": 2.21}]}]}